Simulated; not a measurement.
{"formula": "CaCuIn4", "space_group": "Cmcm", "property": "optical response and colour of a metal", "method": {"name": "r²SCAN", "program": "dft", "known_error": "In our tests on 21 metals, its reflectance near 633 nm missed the measured one by 4 percentage points in the median, but by 19 to 28 in copper, TiN and AuAl₂, and in an earlier test by 38 in VN."}, "notes": ["The spectrum is that of independent particles, without local fields or spin–orbit coupling. The free electrons' damping isn't calculated, but taken as 0.1 eV. The transitions between bands are smeared by 0.1 eV, and their lifetimes, which would smooth peaks and dips, are left out.", "A reflectance is a flat surface's at normal incidence, and the colour is that of its mirror reflection in daylight. They and ε are means over polarisations. The film is free-standing and has that mean ε, and the sunlight is AM1.5G. The sphere is far smaller than the wavelength, and a value for a range is a mean over photon energy.", "The lowest plasmon is taken as the first energy at which ε₁ rises through zero with an ε₂ under 2, or under 5 if that zero is sharp. The strongest peak of energy loss can lie far higher. Over 8 eV ε₁ often grazes zero, so the plasmon can be many eV wide, and another zero could have counted. Its energy hasn't been tested against measurement."], "structure": {"cell": {"a": 4.457, "b": 16.739, "c": 7.437}, "sites": [["Ca", "4c", 0, 0.3764, 0.25], ["Cu", "4c", 0, 0.7272, 0.25], ["In", "4a", 0, 0, 0], ["In", "4c", 0, 0.569, 0.25], ["In", "8f", 0, 0.1848, 0.0486]], "relaxed_in": "r²SCAN", "starting_structure": "a calculated one from the Alexandria database"}, "values": {"unscreened_plasma_energy_of_free_electrons_eV": 5.09, "least_unscreened_plasma_energy_over_polarisations_eV": 4.72, "polarisation_of_plasmon_and_onset": "along a", "lowest_plasmon_eV": 11.5, "interband_onset_eV": null, "reflectance_percent": {"450 nm": 71, "550 nm": 72, "633 nm": 74, "650 nm": 74}, "permittivity_at_633_nm": {"ε1": -19, "ε2": 25}, "interband_ε2": {"0.5 eV": 109, "0.75 eV": 69, "1 eV": 53, "1.25 eV": 47, "1.5 eV": 46, "2 eV": 24, "3 eV": 12, "5 eV": 3.8}, "plasmonic_quality_−ε1/ε2_at_633_nm": 0.77, "colour_CIELAB": {"L*": 88, "a*": 1, "b*": 1, "C*": 1}, "sunlight_absorbed_by_an_opaque_piece_percent": 26, "daylight_through_a_10_nm_film_percent": 17, "width_of_hyperbolic_range_eV": 0.0, "absorption_of_a_small_sphere_in_water_um2_per_um3": {"400 to 700 nm": 11, "700 to 1350 nm": 2.8}, "mean_interband_ε2_from_800_to_2500_nm": 61}, "ground_state": {"method": "r²SCAN", "program": "dft", "energy_above_hull_meV_per_atom": 17, "magnetic_order": "none"}, "notes_on_the_results": {"notes": ["The free electrons' plasma energy is 5.09 eV (5.7 along a, 4.8 along b and 4.7 along c). The plasmon is given for light polarised along a, where the crystal conducts best. With the transitions between bands, the lowest plasmon lies at 11.50 eV, where that polarisation's ε₁ rises through zero and ε₂, with the free electrons' part, is 0.28.", "For light polarised along a, the ε₂ of the transitions between bands is already over 1 at 0.3 eV, the lowest energy that is looked at, so no onset is given. A clear window, in which it stays under 1 just above the plasmon, is looked for only where the plasmon lies under 5 eV.", "At 633 nm, depending on the polarisation, it reflects 75% along a, 75% along b and 70% along c, a contrast of 5 points.", "The absorption of a small sphere of it in water has no strong, clear peak between 0.5 and 5 eV, but rises to 123 μm² per μm³ by 5 eV. The sphere's plasmon needs ε₁ near −3.5 and a small ε₂.", "The remaining notes are on the crystal's structure and ground state.", "The crystal's relaxation began in space group P2_1/m with 12 atoms in the primitive cell, and ended within 0.03 Å of the higher symmetry of space group Cmcm."]}, "run_times": {"this_property": ["r²SCAN single point with independent-particle optics (12 atoms, 224 k-points, 112-point k-mesh for the optics, 171 bands, k·p interpolation between the k-points): 69 s on 16 vCPUs (AMD EPYC)."]}}